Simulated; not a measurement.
{"material": "amorphous Sc₀.₉Zn₀.₁O₁.₄₅ on GaN", "family": "amorphous insulators on GaN and silicon carbide", "design": {"channel": "GaN", "host": "Sc", "guest": "Zn", "share": 0.1, "nitrogen": 0}, "what": "one periodic stack of amorphous Sc₀.₉Zn₀.₁O₁.₄₅ and GaN(0001), with two interfaces", "formula": "Ga120Sc42Zn5H18N120O77", "method": "Quenched from the melt with the learned potential PET-MAD, and partly relaxed in r²SCAN with the channel's inner planes held. The barriers use this stack's line-up, HSE06 edges for the channel, and dielectric-dependent PBE0 edges for the vibrating glass. The channel is two mirrored halves, whose backs are capped with hydrogen and face each other across a gap.", "check_against_measurements": {"summary": "Barriers for holes were compared with 18 photoemission values from three groups, mostly of simple oxides on GaN. A change of insulator within one group's values was 0.63 eV off, against 1.03 eV for predicting no change, but among the metal oxides alone it was hardly better than predicting no change. Barriers for electrons failed the same check (1.6 eV off, no better than no change), and oxynitrides, the interface's own dipole and the other properties are unchecked.", "properties": {"barrier for holes": {"bar": "missed, with an error in a change of 0.63 eV, where 0.5 was allowed and predicting no change gives 1.03", "least_change_taken_as_resolved": "0.65 eV"}}, "failed": {"barrier for electrons": "an error in a change of 1.63 eV, against a bar of 0.50 and 1.60 for predicting no change"}}, "known_limit": "Against 12 measured cases on GaN and SiC, ten of this method's conduction edges were within about 0.8 eV, as often high as low. MgO's was about 3 eV too low, and that of an oxide of Al and Ti 1.5 eV too high. So a change in the barrier for electrons between insulators was no better than predicting none.", "caveats": ["By our own rule, a cell is partly crystallised if its cations' strongest Bragg peak is over half a perfect crystal's. Glassy ones have 0.15 to 0.4 of it, and some lie between.", "The hybrid's gaps of these glasses can miss those of real films by about 2 eV either way. Silica's is 9.9 eV against a measured 8.9 (Afanas'ev and Stesmans, 2000), and MgO's barriers on GaN are 2.3 eV for holes and 0.1 for electrons, against a measured 1.2 and 2.8 (Supardan and colleagues, 2019)."], "quench_ps": 13.8, "partly_crystallised": false, "strongest_bragg_peak_of_the_cations": 0.385, "barriers_ev": {"electrons": 2.001, "holes": 0.612}, "r2scan_gap_at_one_k_point_ev": 2.081, "largest_force_left_ev_angstrom": 0.086, "structure_from_learned_potential": {"lattice_angstrom": [[9.567, 5.524, 0.0], [-9.567, 5.524, 0.0], [0.0, 0.0, 46.948]], "sites_fractional": [["Ga", 0.0047, 0.5051, 0.5986], ["Ga", 0.1708, 0.8397, 0.5978], ["Ga", 0.0041, 0.0077, 0.5979], ["Ga", 0.1711, 0.341, 0.598], ["Ga", 0.3384, 0.6748, 0.5961], ["Ga", 0.3383, 0.174, 0.5977], ["Ga", 0.5059, 0.5069, 0.5971], ["Ga", 0.6722, 0.8412, 0.598], ["Ga", 0.5043, 0.007, 0.5973], ["Ga", 0.671, 0.3413, 0.5969], ["Ga", 0.8392, 0.6745, 0.5984], ["Ga", 0.8385, 0.1724, 0.5977], ["N", 0.1688, 0.6718, 0.5841], ["N", 0.3365, 0.0061, 0.584], ["N", 0.1712, 0.1737, 0.5844], ["N", 0.3377, 0.5063, 0.5838], ["N", 0.5051, 0.8407, 0.5836], ["N", 0.5038, 0.3388, 0.5835], ["N", 0.6726, 0.6739, 0.5844], ["N", 0.8388, 0.0071, 0.5837], ["N", 0.672, 0.1737, 0.5841], ["N", 0.8394, 0.5068, 0.5843], ["N", 0.0052, 0.8414, 0.5843], ["N", 0.0041, 0.3394, 0.5843], ["Ga", 0.1664, 0.6671, 0.5424], ["Ga", 0.3336, 0.0006, 0.5424], ["Ga", 0.1671, 0.1675, 0.5426], ["Ga", 0.3337, 0.5004, 0.5423], ["Ga", 0.501, 0.8345, 0.5422], ["Ga", 0.5003, 0.3338, 0.5421], ["Ga", 0.6678, 0.6678, 0.5426], ["Ga", 0.8341, 0.0009, 0.5424], ["Ga", 0.6675, 0.1675, 0.5424], ["Ga", 0.8345, 0.5011, 0.5426], ["Ga", 0.0006, 0.8344, 0.5426], ["Ga", 0.0005, 0.3342, 0.5426], ["N", 0.0, 0.5, 0.5287], ["N", 0.1667, 0.8333, 0.5287], ["N", 0.0, 0.0, 0.5287], ["N", 0.1667, 0.3333, 0.5287], ["N", 0.3333, 0.6667, 0.5287], ["N", 0.3333, 0.1667, 0.5287], ["N", 0.5, 0.5, 0.5287], ["N", 0.6667, 0.8333, 0.5287], ["N", 0.5, 0.0, 0.5287], ["N", 0.6667, 0.3333, 0.5287], ["N", 0.8333, 0.6667, 0.5287], ["N", 0.8333, 0.1667, 0.5287], ["Ga", 0.0, 0.5, 0.487], ["Ga", 0.1667, 0.8333, 0.487], ["Ga", 0.0, 0.0, 0.487], ["Ga", 0.1667, 0.3333, 0.487], ["Ga", 0.3333, 0.6667, 0.487], ["Ga", 0.3333, 0.1667, 0.487], ["Ga", 0.5, 0.5, 0.487], ["Ga", 0.6667, 0.8333, 0.487], ["Ga", 0.5, 0.0, 0.487], ["Ga", 0.6667, 0.3333, 0.487], ["Ga", 0.8333, 0.6667, 0.487], ["Ga", 0.8333, 0.1667, 0.487], ["N", 0.1667, 0.6667, 0.4734], ["N", 0.3333, 1.0, 0.4734], ["N", 0.1667, 0.1667, 0.4734], ["N", 0.3333, 0.5, 0.4734], ["N", 0.5, 0.8333, 0.4734], ["N", 0.5, 0.3333, 0.4734], ["N", 0.6667, 0.6667, 0.4734], ["N", 0.8333, 1.0, 0.4734], ["N", 0.6667, 0.1667, 0.4734], ["N", 0.8333, 0.5, 0.4734], ["N", 0.0, 0.8333, 0.4734], ["N", 1.0, 0.3333, 0.4734], ["Ga", 0.1667, 0.6667, 0.4317], ["Ga", 0.3333, 1.0, 0.4317], ["Ga", 0.1667, 0.1667, 0.4317], ["Ga", 0.3333, 0.5, 0.4317], ["Ga", 0.5, 0.8333, 0.4317], ["Ga", 0.5, 0.3333, 0.4317], ["Ga", 0.6667, 0.6667, 0.4317], ["Ga", 0.8333, 1.0, 0.4317], ["Ga", 0.6667, 0.1667, 0.4317], ["Ga", 0.8333, 0.5, 0.4317], ["Ga", 0.0, 0.8333, 0.4317], ["Ga", 1.0, 0.3333, 0.4317], ["N", 0.0, 0.5, 0.418], ["N", 0.1667, 0.8333, 0.418], ["N", 0.0, 0.0, 0.418], ["N", 0.1667, 0.3333, 0.418], ["N", 0.3333, 0.6667, 0.418], ["N", 0.3333, 0.1667, 0.418], ["N", 0.5, 0.5, 0.418], ["N", 0.6667, 0.8333, 0.418], ["N", 0.5, 0.0, 0.418], ["N", 0.6667, 0.3333, 0.418], ["N", 0.8333, 0.6667, 0.418], ["N", 0.8333, 0.1667, 0.418], ["Ga", 0.0, 0.5, 0.3763], ["Ga", 0.1667, 0.8333, 0.3763], ["Ga", 0.0, 0.0, 0.3763], ["Ga", 0.1667, 0.3333, 0.3763], ["Ga", 0.3333, 0.6667, 0.3763], ["Ga", 0.3333, 0.1667, 0.3763], ["Ga", 0.5, 0.5, 0.3763], ["Ga", 0.6667, 0.8333, 0.3763], ["Ga", 0.5, 0.0, 0.3763], ["Ga", 0.6667, 0.3333, 0.3763], ["Ga", 0.8333, 0.6667, 0.3763], ["Ga", 0.8333, 0.1667, 0.3763], ["N", 0.1667, 0.6667, 0.3627], ["N", 0.3333, 1.0, 0.3627], ["N", 0.1667, 0.1667, 0.3627], ["N", 0.3333, 0.5, 0.3627], ["N", 0.5, 0.8333, 0.3627], ["N", 0.5, 0.3333, 0.3627], ["N", 0.6667, 0.6667, 0.3627], ["N", 0.8333, 1.0, 0.3627], ["N", 0.6667, 0.1667, 0.3627], ["N", 0.8333, 0.5, 0.3627], ["N", 0.0, 0.8333, 0.3627], ["N", 1.0, 0.3333, 0.3627], ["H", 0.3333, 1.0, 0.341], ["H", 0.1667, 0.1667, 0.341], ["H", 0.3333, 0.5, 0.341], ["H", 0.5, 0.8333, 0.341], ["H", 0.6667, 0.6667, 0.341], ["H", 0.6667, 0.1667, 0.341], ["H", 0.8333, 0.5, 0.341], ["H", 0.0, 0.8333, 0.341], ["H", 1.0, 0.3333, 0.341], ["Ga", 0.0025, 0.4969, 0.0001], ["Ga", 0.1702, 0.8354, 0.0005], ["Ga", 0.003, 0.0023, 0.9997], ["Ga", 0.1689, 0.3325, 0.0013], ["Ga", 0.3366, 0.668, 0.0008], ["Ga", 0.335, 0.1654, 0.9998], ["Ga", 0.5002, 0.4979, 0.9994], ["Ga", 0.6693, 0.8372, 0.9995], ["Ga", 0.5027, 0.0003, 0.9988], ["Ga", 0.6655, 0.3341, 0.9984], ["Ga", 0.836, 0.6676, 0.0084], ["Ga", 0.833, 0.1644, 0.9999], ["N", 0.1669, 0.6659, 0.0136], ["N", 0.3367, 0.0002, 0.0137], ["N", 0.1688, 0.1654, 0.0141], ["N", 0.336, 0.5008, 0.0139], ["N", 0.5031, 0.8352, 0.0138], ["N", 0.5005, 0.3336, 0.0137], ["N", 0.6671, 0.667, 0.0133], ["N", 0.8358, 0.9997, 0.0138], ["N", 0.6687, 0.1699, 0.0131], ["N", 0.8352, 0.4987, 0.0131], ["N", 0.0029, 0.8347, 0.0146], ["N", 0.0001, 0.3311, 0.014], ["Ga", 0.1669, 0.6666, 0.0552], ["Ga", 0.3347, 0.0006, 0.0551], ["Ga", 0.1674, 0.1665, 0.0554], ["Ga", 0.3337, 0.5001, 0.0554], ["Ga", 0.5004, 0.8343, 0.0552], ["Ga", 0.4999, 0.3331, 0.055], ["Ga", 0.6643, 0.6667, 0.056], ["Ga", 0.8338, 0.0002, 0.0552], ["Ga", 0.6668, 0.1668, 0.0547], ["Ga", 0.8332, 0.4971, 0.0559], ["Ga", 0.0026, 0.8358, 0.0565], ["Ga", 0.9998, 0.3325, 0.0554], ["N", 0.0, 0.5, 0.069], ["N", 0.1667, 0.8333, 0.069], ["N", 0.0, 0.0, 0.069], ["N", 0.1667, 0.3333, 0.069], ["N", 0.3333, 0.6667, 0.069], ["N", 0.3333, 0.1667, 0.069], ["N", 0.5, 0.5, 0.069], ["N", 0.6667, 0.8333, 0.069], ["N", 0.5, 0.0, 0.069], ["N", 0.6667, 0.3333, 0.069], ["N", 0.8333, 0.6667, 0.069], ["N", 0.8333, 0.1667, 0.069], ["Ga", 0.0, 0.5, 0.1106], ["Ga", 0.1667, 0.8333, 0.1106], ["Ga", 0.0, 0.0, 0.1106], ["Ga", 0.1667, 0.3333, 0.1106], ["Ga", 0.3333, 0.6667, 0.1106], ["Ga", 0.3333, 0.1667, 0.1106], ["Ga", 0.5, 0.5, 0.1106], ["Ga", 0.6667, 0.8333, 0.1106], ["Ga", 0.5, 0.0, 0.1106], ["Ga", 0.6667, 0.3333, 0.1106], ["Ga", 0.8333, 0.6667, 0.1106], ["Ga", 0.8333, 0.1667, 0.1106], ["N", 0.1667, 0.6667, 0.1243], ["N", 0.3333, 1.0, 0.1243], ["N", 0.1667, 0.1667, 0.1243], ["N", 0.3333, 0.5, 0.1243], ["N", 0.5, 0.8333, 0.1243], ["N", 0.5, 0.3333, 0.1243], ["N", 0.6667, 0.6667, 0.1243], ["N", 0.8333, 1.0, 0.1243], ["N", 0.6667, 0.1667, 0.1243], ["N", 0.8333, 0.5, 0.1243], ["N", 0.0, 0.8333, 0.1243], ["N", 1.0, 0.3333, 0.1243], ["Ga", 0.1667, 0.6667, 0.166], ["Ga", 0.3333, 1.0, 0.166], ["Ga", 0.1667, 0.1667, 0.166], ["Ga", 0.3333, 0.5, 0.166], ["Ga", 0.5, 0.8333, 0.166], ["Ga", 0.5, 0.3333, 0.166], ["Ga", 0.6667, 0.6667, 0.166], ["Ga", 0.8333, 1.0, 0.166], ["Ga", 0.6667, 0.1667, 0.166], ["Ga", 0.8333, 0.5, 0.166], ["Ga", 0.0, 0.8333, 0.166], ["Ga", 1.0, 0.3333, 0.166], ["N", 0.0, 0.5, 0.1796], ["N", 0.1667, 0.8333, 0.1796], ["N", 0.0, 0.0, 0.1796], ["N", 0.1667, 0.3333, 0.1796], ["N", 0.3333, 0.6667, 0.1796], ["N", 0.3333, 0.1667, 0.1796], ["N", 0.5, 0.5, 0.1796], ["N", 0.6667, 0.8333, 0.1796], ["N", 0.5, 0.0, 0.1796], ["N", 0.6667, 0.3333, 0.1796], ["N", 0.8333, 0.6667, 0.1796], ["N", 0.8333, 0.1667, 0.1796], ["Ga", 0.0, 0.5, 0.2213], ["Ga", 0.1667, 0.8333, 0.2213], ["Ga", 0.0, 0.0, 0.2213], ["Ga", 0.1667, 0.3333, 0.2213], ["Ga", 0.3333, 0.6667, 0.2213], ["Ga", 0.3333, 0.1667, 0.2213], ["Ga", 0.5, 0.5, 0.2213], ["Ga", 0.6667, 0.8333, 0.2213], ["Ga", 0.5, 0.0, 0.2213], ["Ga", 0.6667, 0.3333, 0.2213], ["Ga", 0.8333, 0.6667, 0.2213], ["Ga", 0.8333, 0.1667, 0.2213], ["N", 0.1667, 0.6667, 0.2349], ["N", 0.3333, 1.0, 0.2349], ["N", 0.1667, 0.1667, 0.2349], ["N", 0.3333, 0.5, 0.2349], ["N", 0.5, 0.8333, 0.2349], ["N", 0.5, 0.3333, 0.2349], ["N", 0.6667, 0.6667, 0.2349], ["N", 0.8333, 1.0, 0.2349], ["N", 0.6667, 0.1667, 0.2349], ["N", 0.8333, 0.5, 0.2349], ["N", 0.0, 0.8333, 0.2349], ["N", 1.0, 0.3333, 0.2349], ["H", 0.3333, 1.0, 0.2566], ["H", 0.1667, 0.1667, 0.2566], ["H", 0.3333, 0.5, 0.2566], ["H", 0.5, 0.8333, 0.2566], ["H", 0.6667, 0.6667, 0.2566], ["H", 0.6667, 0.1667, 0.2566], ["H", 0.8333, 0.5, 0.2566], ["H", 0.0, 0.8333, 0.2566], ["H", 1.0, 0.3333, 0.2566], ["Sc", 0.0942, 0.6121, 0.8308], ["O", 0.2139, 0.7049, 0.7397], ["O", 0.505, 0.6932, 0.6842], ["O", 0.8204, 0.5081, 0.9063], ["O", 0.0815, 0.3492, 0.7447], ["Sc", 0.6814, 0.6617, 0.8246], ["O", 0.2573, 0.7405, 0.8053], ["Sc", 0.7713, 0.3731, 0.8253], ["O", 0.3374, 0.3591, 0.6811], ["O", 0.0163, 0.6765, 0.6836], ["Sc", 0.6779, 0.6932, 0.6986], ["Sc", 0.6727, 0.3514, 0.7198], ["O", 0.3294, 0.2897, 0.7912], ["O", 0.1996, 0.1654, 0.9122], ["Sc", 0.4219, 0.3483, 0.8269], ["O", 0.5255, 0.8309, 0.9086], ["Sc", 0.2779, 0.9396, 0.8275], ["O", 0.3401, 0.6813, 0.6357], ["O", 0.3521, 0.0285, 0.9083], ["O", 0.2759, 0.9868, 0.7836], ["O", 0.6407, 0.4528, 0.8228], ["O", 0.4978, 0.502, 0.9599], ["O", 0.8658, 0.4466, 0.7419], ["O", 0.6728, 0.6766, 0.9179], ["O", 0.5069, 0.0211, 0.6366], ["O", 0.107, 0.7876, 0.8478], ["O", 0.343, 0.1825, 0.6377], ["Sc", 0.1729, 0.1803, 0.6626], ["Sc", 0.3237, 0.3295, 0.9379], ["Sc", 0.6603, 0.4876, 0.9285], ["Zn", 0.9731, 0.1492, 0.7285], ["O", 0.1958, 0.7066, 0.9038], ["O", 0.0408, 0.0444, 0.7517], ["Sc", 0.8275, 0.3395, 0.8881], ["Zn", 0.5961, 0.0551, 0.8334], ["O", 0.016, 0.4871, 0.9606], ["Sc", 0.0276, 0.6244, 0.7241], ["O", 0.6734, 0.8394, 0.9603], ["O", 0.7064, 0.7708, 0.7358], ["Sc", 0.3826, 0.7163, 0.7162], ["O", 0.0168, 0.3527, 0.8999], ["Sc", 0.8302, 0.0064, 0.663], ["O", 0.6318, 0.4616, 0.7528], ["Sc", 0.6806, 0.0142, 0.9337], ["O", 0.7125, 0.22, 0.8542], ["Sc", 0.1705, 0.6705, 0.9437], ["O", 0.9467, 0.7175, 0.746], ["O", 0.4792, 0.5716, 0.8069], ["Sc", 0.681, 0.1873, 0.6598], ["Sc", 0.1683, 0.9868, 0.9341], ["O", 0.3371, 0.4993, 0.9146], ["Sc", 0.3733, 0.8665, 0.8921], ["O", 0.2502, 0.5803, 0.8488], ["Sc", 0.8409, 0.5154, 0.6608], ["Zn", 0.5362, 0.027, 0.7095], ["O", 0.6718, 0.4993, 0.6883], ["Sc", 0.9442, 0.688, 0.8798], ["O", 0.216, 0.5455, 0.6883], ["O", 0.8649, 0.6817, 0.6371], ["O", 0.3573, 0.8541, 0.6841], ["O", 0.0094, 0.9768, 0.9615], ["Sc", 0.6403, 0.0668, 0.7672], ["Zn", 0.0064, 0.3389, 0.6599], ["O", 0.0128, 0.5082, 0.6392], ["O", 0.4168, 0.907, 0.8513], ["Sc", 0.1861, 0.6827, 0.6611], ["Sc", 0.3573, 0.5275, 0.6581], ["O", 0.4866, 0.8911, 0.7415], ["Sc", 0.6888, 0.8023, 0.8826], ["O", 0.5008, 0.5011, 0.6362], ["O", 0.8144, 0.3502, 0.6853], ["O", 0.674, 0.0259, 0.6832], ["O", 0.337, 0.1623, 0.9604], ["O", 0.8086, 0.9685, 0.908], ["Sc", 0.8524, 0.8607, 0.9345], ["O", 0.6819, 0.1783, 0.9144], ["O", 0.1705, 0.8337, 0.9614], ["Sc", 0.817, 0.563, 0.7726], ["O", 0.7934, 0.7153, 0.8627], ["Sc", 0.2379, 0.3939, 0.7182], ["O", 0.8434, 0.1566, 0.9607], ["O", 0.739, 0.2356, 0.7941], ["O", 0.8524, 0.8568, 0.6839], ["O", 0.4914, 0.3241, 0.9121], ["Sc", 0.5068, 0.3542, 0.6617], ["Sc", 0.4245, 0.7242, 0.8239], ["Sc", 0.5177, 0.1703, 0.9366], ["O", 0.6813, 0.8696, 0.6363], ["O", 0.5146, 0.1861, 0.6831], ["O", 0.8114, 0.7286, 0.7923], ["O", 0.0055, 0.0163, 0.638], ["Sc", 0.0056, 0.3162, 0.9418], ["O", 0.3859, 0.5608, 0.7385], ["Sc", 0.2208, 0.4444, 0.8798], ["O", 0.5255, 0.9326, 0.7999], ["Sc", 0.8783, 0.85, 0.7564], ["Zn", 0.5187, 0.8542, 0.6572], ["O", 0.1742, 0.3504, 0.6377], ["Sc", 0.3257, 0.8467, 0.7693], ["Sc", 0.9195, 0.3329, 0.7669], ["O", 0.3409, 0.6782, 0.9616], ["O", 0.1804, 0.8449, 0.6379], ["O", 0.9212, 0.498, 0.8563], ["Sc", 0.0068, 0.8494, 0.6624], ["O", 0.6742, 0.354, 0.6367], ["O", 0.5856, 0.1698, 0.7389], ["Sc", 0.4546, 0.4614, 0.7642], ["O", 0.3626, 0.1408, 0.8426], ["O", 0.8446, 0.1818, 0.6377], ["Sc", 0.4892, 0.667, 0.9368], ["O", 0.5284, 0.0208, 0.96], ["Sc", 0.2398, 0.1342, 0.7632], ["Sc", 0.3424, 0.0162, 0.6622], ["O", 0.9429, 0.5037, 0.7984], ["O", 0.0197, 0.1932, 0.6873], ["O", 0.1673, 0.3233, 0.9621], ["O", 0.1774, 0.0158, 0.6807], ["O", 0.3279, 0.295, 0.7373], ["O", 0.6042, 0.7837, 0.8449], ["O", 0.9966, 0.8333, 0.9126], ["Sc", 0.3415, 0.1929, 0.8831], ["O", 0.8265, 0.1271, 0.7535], ["O", 0.6546, 0.3526, 0.9598], ["O", 0.3211, 0.3503, 0.8625]]}, "structure_after_r2scan": {"lattice_angstrom": [[9.567, 5.524, 0.0], [-9.567, 5.524, 0.0], [0.0, 0.0, 46.948]], "sites_fractional": [["Ga", 0.0001, 0.5028, 0.5976], ["Ga", 0.1666, 0.8364, 0.5978], ["Ga", 0.9983, 0.0029, 0.5981], ["Ga", 0.1645, 0.3363, 0.598], ["Ga", 0.3327, 0.6706, 0.5961], ["Ga", 0.3333, 0.17, 0.5976], ["Ga", 0.5008, 0.5035, 0.5971], ["Ga", 0.6666, 0.8375, 0.5983], ["Ga", 0.5002, 0.0038, 0.5978], ["Ga", 0.666, 0.3365, 0.5968], ["Ga", 0.8343, 0.6711, 0.5979], ["Ga", 0.8339, 0.1691, 0.5982], ["N", 0.1652, 0.6699, 0.5837], ["N", 0.333, 0.0031, 0.5842], ["N", 0.166, 0.1696, 0.5845], ["N", 0.3324, 0.5023, 0.5839], ["N", 0.5001, 0.8373, 0.5839], ["N", 0.4994, 0.3356, 0.5837], ["N", 0.6675, 0.6709, 0.5844], ["N", 0.8337, 0.0036, 0.584], ["N", 0.6678, 0.1699, 0.5842], ["N", 0.8335, 0.5031, 0.584], ["N", 0.0013, 0.8381, 0.5842], ["N", 0.9988, 0.3359, 0.5841], ["Ga", 0.1662, 0.6671, 0.5423], ["Ga", 0.3333, 0.0003, 0.5426], ["Ga", 0.1664, 0.167, 0.5428], ["Ga", 0.333, 0.4999, 0.5424], ["Ga", 0.5005, 0.8342, 0.5425], ["Ga", 0.4998, 0.3335, 0.5423], ["Ga", 0.6671, 0.6675, 0.5427], ["Ga", 0.8335, 0.0006, 0.5426], ["Ga", 0.6671, 0.167, 0.5426], ["Ga", 0.8336, 0.5006, 0.5425], ["Ga", 0.0003, 0.8342, 0.5427], ["Ga", 0.9997, 0.3335, 0.5426], ["N", 0.0, 0.5, 0.5287], ["N", 0.1667, 0.8333, 0.5287], ["N", 0.0, 0.0, 0.5287], ["N", 0.1667, 0.3333, 0.5287], ["N", 0.3333, 0.6667, 0.5287], ["N", 0.3333, 0.1667, 0.5287], ["N", 0.5, 0.5, 0.5287], ["N", 0.6667, 0.8333, 0.5287], ["N", 0.5, 0.0, 0.5287], ["N", 0.6667, 0.3333, 0.5287], ["N", 0.8333, 0.6667, 0.5287], ["N", 0.8333, 0.1667, 0.5287], ["Ga", 0.0, 0.5, 0.487], ["Ga", 0.1667, 0.8333, 0.487], ["Ga", 0.0, 0.0, 0.487], ["Ga", 0.1667, 0.3333, 0.487], ["Ga", 0.3333, 0.6667, 0.487], ["Ga", 0.3333, 0.1667, 0.487], ["Ga", 0.5, 0.5, 0.487], ["Ga", 0.6667, 0.8333, 0.487], ["Ga", 0.5, 0.0, 0.487], ["Ga", 0.6667, 0.3333, 0.487], ["Ga", 0.8333, 0.6667, 0.487], ["Ga", 0.8333, 0.1667, 0.487], ["N", 0.1667, 0.6667, 0.4734], ["N", 0.3333, 1.0, 0.4734], ["N", 0.1667, 0.1667, 0.4734], ["N", 0.3333, 0.5, 0.4734], ["N", 0.5, 0.8333, 0.4734], ["N", 0.5, 0.3333, 0.4734], ["N", 0.6667, 0.6667, 0.4734], ["N", 0.8333, 1.0, 0.4734], ["N", 0.6667, 0.1667, 0.4734], ["N", 0.8333, 0.5, 0.4734], ["N", 0.0, 0.8333, 0.4734], ["N", 1.0, 0.3333, 0.4734], ["Ga", 0.1667, 0.6667, 0.4317], ["Ga", 0.3333, 1.0, 0.4317], ["Ga", 0.1667, 0.1667, 0.4317], ["Ga", 0.3333, 0.5, 0.4317], ["Ga", 0.5, 0.8333, 0.4317], ["Ga", 0.5, 0.3333, 0.4317], ["Ga", 0.6667, 0.6667, 0.4317], ["Ga", 0.8333, 1.0, 0.4317], ["Ga", 0.6667, 0.1667, 0.4317], ["Ga", 0.8333, 0.5, 0.4317], ["Ga", 0.0, 0.8333, 0.4317], ["Ga", 1.0, 0.3333, 0.4317], ["N", 0.0, 0.5, 0.418], ["N", 0.1667, 0.8333, 0.418], ["N", 0.0, 0.0, 0.418], ["N", 0.1667, 0.3333, 0.418], ["N", 0.3333, 0.6667, 0.418], ["N", 0.3333, 0.1667, 0.418], ["N", 0.5, 0.5, 0.418], ["N", 0.6667, 0.8333, 0.418], ["N", 0.5, 0.0, 0.418], ["N", 0.6667, 0.3333, 0.418], ["N", 0.8333, 0.6667, 0.418], ["N", 0.8333, 0.1667, 0.418], ["Ga", 0.0, 0.5, 0.3763], ["Ga", 0.1667, 0.8333, 0.3763], ["Ga", 0.0, 0.0, 0.3763], ["Ga", 0.1667, 0.3333, 0.3763], ["Ga", 0.3333, 0.6667, 0.3763], ["Ga", 0.3333, 0.1667, 0.3763], ["Ga", 0.5, 0.5, 0.3763], ["Ga", 0.6667, 0.8333, 0.3763], ["Ga", 0.5, 0.0, 0.3763], ["Ga", 0.6667, 0.3333, 0.3763], ["Ga", 0.8333, 0.6667, 0.3763], ["Ga", 0.8333, 0.1667, 0.3763], ["N", 0.1667, 0.6667, 0.3627], ["N", 0.3333, 1.0, 0.3627], ["N", 0.1667, 0.1667, 0.3627], ["N", 0.3333, 0.5, 0.3627], ["N", 0.5, 0.8333, 0.3627], ["N", 0.5, 0.3333, 0.3627], ["N", 0.6667, 0.6667, 0.3627], ["N", 0.8333, 1.0, 0.3627], ["N", 0.6667, 0.1667, 0.3627], ["N", 0.8333, 0.5, 0.3627], ["N", 0.0, 0.8333, 0.3627], ["N", 1.0, 0.3333, 0.3627], ["H", 0.3333, 1.0, 0.341], ["H", 0.1667, 0.1667, 0.341], ["H", 0.3333, 0.5, 0.341], ["H", 0.5, 0.8333, 0.341], ["H", 0.6667, 0.6667, 0.341], ["H", 0.6667, 0.1667, 0.341], ["H", 0.8333, 0.5, 0.341], ["H", 0.0, 0.8333, 0.341], ["H", 1.0, 0.3333, 0.341], ["Ga", 0.0009, 0.4933, 0.9998], ["Ga", 0.1688, 0.8317, 0.0001], ["Ga", 0.0005, 0.998, 0.9991], ["Ga", 0.1668, 0.3288, 0.0011], ["Ga", 0.3351, 0.6649, 0.0005], ["Ga", 0.3326, 0.1614, 0.9994], ["Ga", 0.4974, 0.4935, 0.9987], ["Ga", 0.6671, 0.8334, 0.999], ["Ga", 0.5011, 0.9972, 0.9986], ["Ga", 0.6626, 0.33, 0.9978], ["Ga", 0.8351, 0.6652, 0.0079], ["Ga", 0.831, 0.1606, 0.9995], ["N", 0.1654, 0.6625, 0.0135], ["N", 0.3351, 0.9969, 0.0135], ["N", 0.1665, 0.1616, 0.0138], ["N", 0.3342, 0.4975, 0.0137], ["N", 0.5017, 0.8322, 0.0137], ["N", 0.4985, 0.3301, 0.0135], ["N", 0.6652, 0.6633, 0.013], ["N", 0.8339, 0.9961, 0.0136], ["N", 0.6674, 0.1669, 0.0129], ["N", 0.8333, 0.4955, 0.0127], ["N", 0.0024, 0.832, 0.0145], ["N", 0.9983, 0.3276, 0.0139], ["Ga", 0.1667, 0.6663, 0.055], ["Ga", 0.3345, 0.0003, 0.0549], ["Ga", 0.167, 0.166, 0.0551], ["Ga", 0.3334, 0.4997, 0.0551], ["Ga", 0.5002, 0.834, 0.055], ["Ga", 0.4995, 0.3327, 0.0548], ["Ga", 0.664, 0.6664, 0.0556], ["Ga", 0.8336, 0.9998, 0.0549], ["Ga", 0.6666, 0.1665, 0.0545], ["Ga", 0.833, 0.4967, 0.0556], ["Ga", 0.0026, 0.8357, 0.0562], ["Ga", 0.9996, 0.3319, 0.0552], ["N", 0.0, 0.5, 0.069], ["N", 0.1667, 0.8333, 0.069], ["N", 0.0, 0.0, 0.069], ["N", 0.1667, 0.3333, 0.069], ["N", 0.3333, 0.6667, 0.069], ["N", 0.3333, 0.1667, 0.069], ["N", 0.5, 0.5, 0.069], ["N", 0.6667, 0.8333, 0.069], ["N", 0.5, 0.0, 0.069], ["N", 0.6667, 0.3333, 0.069], ["N", 0.8333, 0.6667, 0.069], ["N", 0.8333, 0.1667, 0.069], ["Ga", 0.0, 0.5, 0.1106], ["Ga", 0.1667, 0.8333, 0.1106], ["Ga", 0.0, 0.0, 0.1106], ["Ga", 0.1667, 0.3333, 0.1106], ["Ga", 0.3333, 0.6667, 0.1106], ["Ga", 0.3333, 0.1667, 0.1106], ["Ga", 0.5, 0.5, 0.1106], ["Ga", 0.6667, 0.8333, 0.1106], ["Ga", 0.5, 0.0, 0.1106], ["Ga", 0.6667, 0.3333, 0.1106], ["Ga", 0.8333, 0.6667, 0.1106], ["Ga", 0.8333, 0.1667, 0.1106], ["N", 0.1667, 0.6667, 0.1243], ["N", 0.3333, 1.0, 0.1243], ["N", 0.1667, 0.1667, 0.1243], ["N", 0.3333, 0.5, 0.1243], ["N", 0.5, 0.8333, 0.1243], ["N", 0.5, 0.3333, 0.1243], ["N", 0.6667, 0.6667, 0.1243], ["N", 0.8333, 1.0, 0.1243], ["N", 0.6667, 0.1667, 0.1243], ["N", 0.8333, 0.5, 0.1243], ["N", 0.0, 0.8333, 0.1243], ["N", 1.0, 0.3333, 0.1243], ["Ga", 0.1667, 0.6667, 0.166], ["Ga", 0.3333, 1.0, 0.166], ["Ga", 0.1667, 0.1667, 0.166], ["Ga", 0.3333, 0.5, 0.166], ["Ga", 0.5, 0.8333, 0.166], ["Ga", 0.5, 0.3333, 0.166], ["Ga", 0.6667, 0.6667, 0.166], ["Ga", 0.8333, 1.0, 0.166], ["Ga", 0.6667, 0.1667, 0.166], ["Ga", 0.8333, 0.5, 0.166], ["Ga", 0.0, 0.8333, 0.166], ["Ga", 1.0, 0.3333, 0.166], ["N", 0.0, 0.5, 0.1796], ["N", 0.1667, 0.8333, 0.1796], ["N", 0.0, 0.0, 0.1796], ["N", 0.1667, 0.3333, 0.1796], ["N", 0.3333, 0.6667, 0.1796], ["N", 0.3333, 0.1667, 0.1796], ["N", 0.5, 0.5, 0.1796], ["N", 0.6667, 0.8333, 0.1796], ["N", 0.5, 0.0, 0.1796], ["N", 0.6667, 0.3333, 0.1796], ["N", 0.8333, 0.6667, 0.1796], ["N", 0.8333, 0.1667, 0.1796], ["Ga", 0.0, 0.5, 0.2213], ["Ga", 0.1667, 0.8333, 0.2213], ["Ga", 0.0, 0.0, 0.2213], ["Ga", 0.1667, 0.3333, 0.2213], ["Ga", 0.3333, 0.6667, 0.2213], ["Ga", 0.3333, 0.1667, 0.2213], ["Ga", 0.5, 0.5, 0.2213], ["Ga", 0.6667, 0.8333, 0.2213], ["Ga", 0.5, 0.0, 0.2213], ["Ga", 0.6667, 0.3333, 0.2213], ["Ga", 0.8333, 0.6667, 0.2213], ["Ga", 0.8333, 0.1667, 0.2213], ["N", 0.1667, 0.6667, 0.2349], ["N", 0.3333, 1.0, 0.2349], ["N", 0.1667, 0.1667, 0.2349], ["N", 0.3333, 0.5, 0.2349], ["N", 0.5, 0.8333, 0.2349], ["N", 0.5, 0.3333, 0.2349], ["N", 0.6667, 0.6667, 0.2349], ["N", 0.8333, 1.0, 0.2349], ["N", 0.6667, 0.1667, 0.2349], ["N", 0.8333, 0.5, 0.2349], ["N", 0.0, 0.8333, 0.2349], ["N", 1.0, 0.3333, 0.2349], ["H", 0.3333, 1.0, 0.2566], ["H", 0.1667, 0.1667, 0.2566], ["H", 0.3333, 0.5, 0.2566], ["H", 0.5, 0.8333, 0.2566], ["H", 0.6667, 0.6667, 0.2566], ["H", 0.6667, 0.1667, 0.2566], ["H", 0.8333, 0.5, 0.2566], ["H", 0.0, 0.8333, 0.2566], ["H", 1.0, 0.3333, 0.2566], ["Sc", 0.0687, 0.5865, 0.8288], ["O", 0.1624, 0.6594, 0.735], ["O", 0.4818, 0.6765, 0.6844], ["O", 0.8062, 0.4922, 0.9052], ["O", 0.0368, 0.3204, 0.7428], ["Sc", 0.6527, 0.6302, 0.8247], ["O", 0.2343, 0.7237, 0.803], ["Sc", 0.7429, 0.3451, 0.8254], ["O", 0.3238, 0.3466, 0.6809], ["O", 0.9979, 0.6645, 0.6828], ["Sc", 0.6572, 0.6742, 0.6967], ["Sc", 0.6093, 0.3142, 0.7232], ["O", 0.2846, 0.2663, 0.7914], ["O", 0.1862, 0.1517, 0.9125], ["Sc", 0.3891, 0.3192, 0.8263], ["O", 0.5172, 0.8212, 0.9084], ["Sc", 0.2522, 0.9159, 0.8265], ["O", 0.3272, 0.6718, 0.6356], ["O", 0.3394, 0.0154, 0.908], ["O", 0.2373, 0.9603, 0.7826], ["O", 0.61, 0.4234, 0.8233], ["O", 0.4906, 0.4919, 0.9594], ["O", 0.8069, 0.3969, 0.7414], ["O", 0.6632, 0.6646, 0.9172], ["O", 0.5011, 0.0167, 0.6371], ["O", 0.0832, 0.7621, 0.8464], ["O", 0.3327, 0.1725, 0.6375], ["Sc", 0.1603, 0.1689, 0.6621], ["Sc", 0.3141, 0.3182, 0.9374], ["Sc", 0.6481, 0.4742, 0.9277], ["Zn", 0.9346, 0.1176, 0.7288], ["O", 0.194, 0.691, 0.9033], ["O", 0.0013, 0.0111, 0.7515], ["Sc", 0.8157, 0.324, 0.8876], ["Zn", 0.5858, 0.0296, 0.834], ["O", 0.0119, 0.4796, 0.9604], ["Sc", 0.9731, 0.5614, 0.7201], ["O", 0.6666, 0.8301, 0.9599], ["O", 0.674, 0.7307, 0.7351], ["Sc", 0.3473, 0.684, 0.716], ["O", 0.0061, 0.3414, 0.8997], ["Sc", 0.8193, 0.9975, 0.6633], ["O", 0.5853, 0.4254, 0.7546], ["Sc", 0.6723, 0.003, 0.9332], ["O", 0.7001, 0.196, 0.8544], ["Sc", 0.1658, 0.6614, 0.9433], ["O", 0.9099, 0.672, 0.7442], ["O", 0.4539, 0.548, 0.8048], ["Sc", 0.6756, 0.1815, 0.6614], ["Sc", 0.1568, 0.973, 0.9338], ["O", 0.3263, 0.4876, 0.9143], ["Sc", 0.3658, 0.8564, 0.8914], ["O", 0.2206, 0.554, 0.8461], ["Sc", 0.8278, 0.5081, 0.6594], ["Zn", 0.5119, 0.994, 0.7107], ["O", 0.6573, 0.4833, 0.6882], ["Sc", 0.9265, 0.6702, 0.8787], ["O", 0.1883, 0.521, 0.6861], ["O", 0.8531, 0.6761, 0.6366], ["O", 0.3448, 0.8432, 0.6841], ["O", 0.9991, 0.9644, 0.9611], ["Sc", 0.5966, 0.0253, 0.7688], ["Zn", 0.9948, 0.3385, 0.6618], ["O", 0.0046, 0.5098, 0.6373], ["O", 0.3947, 0.8906, 0.8502], ["Sc", 0.1694, 0.6728, 0.6604], ["Sc", 0.3395, 0.513, 0.6578], ["O", 0.4343, 0.8523, 0.7437], ["Sc", 0.6762, 0.786, 0.8819], ["O", 0.489, 0.4931, 0.6361], ["O", 0.8367, 0.355, 0.6826], ["O", 0.6611, 0.0159, 0.6843], ["O", 0.3292, 0.1526, 0.9602], ["O", 0.7988, 0.9565, 0.9073], ["Sc", 0.8422, 0.8485, 0.9337], ["O", 0.6693, 0.1645, 0.9139], ["O", 0.1649, 0.8241, 0.9612], ["Sc", 0.7802, 0.5263, 0.7722], ["O", 0.7796, 0.7013, 0.8613], ["Sc", 0.1974, 0.3587, 0.7168], ["O", 0.8373, 0.1492, 0.9603], ["O", 0.6975, 0.2002, 0.7945], ["O", 0.8361, 0.8444, 0.6841], ["O", 0.4785, 0.3104, 0.9114], ["Sc", 0.4946, 0.345, 0.6612], ["Sc", 0.4033, 0.6996, 0.8218], ["Sc", 0.5069, 0.158, 0.9362], ["O", 0.669, 0.8606, 0.6367], ["O", 0.5071, 0.1828, 0.6835], ["O", 0.7813, 0.6942, 0.7916], ["O", 0.9931, 0.0057, 0.638], ["Sc", 0.9993, 0.3072, 0.9415], ["O", 0.3428, 0.5284, 0.7376], ["Sc", 0.2067, 0.4341, 0.8793], ["O", 0.5317, 0.8986, 0.8033], ["Sc", 0.8473, 0.8102, 0.7552], ["Zn", 0.5046, 0.8422, 0.6574], ["O", 0.1593, 0.3385, 0.6375], ["Sc", 0.2539, 0.8036, 0.7646], ["Sc", 0.8731, 0.2935, 0.7663], ["O", 0.3351, 0.6692, 0.9615], ["O", 0.1719, 0.8387, 0.6377], ["O", 0.8983, 0.4763, 0.8549], ["Sc", 0.9933, 0.8387, 0.6633], ["O", 0.6636, 0.3429, 0.6366], ["O", 0.5362, 0.1285, 0.7398], ["Sc", 0.4131, 0.4374, 0.7647], ["O", 0.3314, 0.1179, 0.8419], ["O", 0.8343, 0.1724, 0.6381], ["Sc", 0.4794, 0.6559, 0.936], ["O", 0.5204, 0.0111, 0.9599], ["Sc", 0.2, 0.109, 0.7639], ["Sc", 0.3331, 0.0077, 0.6625], ["O", 0.909, 0.469, 0.7968], ["O", 0.009, 0.1774, 0.6882], ["O", 0.1601, 0.3137, 0.9621], ["O", 0.1669, 0.0058, 0.6803], ["O", 0.289, 0.2645, 0.7369], ["O", 0.5636, 0.7349, 0.8473], ["O", 0.9854, 0.8172, 0.9122], ["Sc", 0.3248, 0.1767, 0.8829], ["O", 0.7795, 0.0901, 0.7522], ["O", 0.6464, 0.3423, 0.9593], ["O", 0.3014, 0.3331, 0.8626]]}, "definitions": "The barrier for holes is the channel's valence edge less the insulator's, and that for electrons is the insulator's conduction edge less the channel's. By our own rule, the glass's valence edge passes over one filled level for every 20 anions, which in oxides usually puts it 0.2 to 0.7 eV under the highest, and with nitrogen can put it further. Its conduction edge passes over up to as many empty levels that are spread over fewer than ten atoms.", "run_times": ["r²SCAN and HSE06 on the channel's crystal (4 atoms): 11 s on 16 vCPUs (Intel Xeon).", "melt, quench and vibrations of the glass with PET-MAD, 6 runs (108 atoms): 1,256 to 1,383 s each on 4 vCPUs (Intel Xeon).", "r²SCAN relaxation of the glass in the DFT code, 6 runs (108 atoms): 131 to 794 s each on 16 vCPUs (AMD EPYC, Intel Xeon).", "levels of the glass in the DFT code, once with HSE06 and twice with dielectric-dependent PBE0, 6 runs (108 atoms): 281 to 437 s each on 16 vCPUs (AMD EPYC, Intel Xeon).", "melt and quench of the insulator on the channel with PET-MAD, 10 runs (292 atoms): 630 to 2,681 s each on 16 vCPUs (AMD EPYC, Intel Xeon).", "r²SCAN relaxation of the stack in the DFT code, 10 runs (382 atoms): 422 to 757 s each on 16 vCPUs (AMD EPYC, Intel Xeon)."]}